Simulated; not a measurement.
{"property": "core-level binding energies and their shifts (XPS)", "surface": "hydroxylated α-Al₂O₃(0001), with 15.3 bridging OH per nm²", "species": "What this step leaves on the surface.", "step": "Oxidant's insertion, on hydroxylated α-Al₂O₃(0001), with 15.3 bridging OH per nm²: first AlMe₂Cl monomer binds at O–H and loses Me as CH₄; and in this step O₃ enters a C–H bond of the grafted group's Me", "equation": "O–AlMeCl* + O₃ → O–AlCl(CH₂–OOOH)*", "notation": "A star marks what is bound to the surface. The atoms before a grafted atom count the surface's hydrogens that its ligands have taken, and it may be bonded to more. Me is methyl.", "molecules": ["AlMe₂Cl, chlorodimethylaluminium (DMAC)", "O₃, ozone"], "structure_from": "r²SCAN+rVV10 in our DFT code relaxed it, after a search with a learned potential. In that functional the step's energy is -2.30 eV, where a negative one is downhill. That doesn't show that the step occurs, and the product may have lower forms.", "series": ["Core levels after a step on several surfaces: first AlMe₂Cl monomer binds at X–H and loses Me as CH₄; and in this step O₃ enters a C–H bond of the grafted group's Me, changing the surface", "Core levels after a step on hydroxylated α-Al₂O₃(0001), with 15.3 bridging OH per nm²: first a precursor of Al binds at O–H and loses Me as CH₄; and in this step O₃ enters a C–H bond of the grafted group's Me, changing the rest of the precursor"], "slab": "The slab was cut from the bulk crystal, with 4 Al–O₃–Al layers, of which the lowest is held. Each outer Al was replaced by three H. Its back is bare and relaxed. Here its cell has 50 Al, 87 O, 23 H, C and Cl in all, on 1.37 nm², which makes 0.73 of the added species per nm².", "definition": "A binding energy is the energy that takes one electron out of that atom's core shell, with the other electrons relaxed and the nuclei held, as in the main line of an X-ray photoelectron spectrum (XPS). It counts from the clean face's vacuum level, with the substrate's own lines held where they are on the clean face, as spectra are aligned in practice. A measured spectrum counts from the sample's Fermi level, and so lies several eV lower, so it's the distances between the lines here, the substrate's included, that compare with one. A shift is this line less the other, so that a positive one is a higher binding energy. Its initial-state part is the change in the depth of the shell's Kohn–Sham level without a hole, and its final-state part is the rest, which is negative where the hole is better screened. Satellites, multiplets and vibrations are left out.", "method": "Plane-wave PAW DFT in VASP 6.6.1, in r²SCAN, HSE06 and PBEsol, all on that one structure, with a cutoff of 450 eV, real-space projectors, Gaussian smearing of 0.05 eV, the Γ point, and the Coulomb kernel cut off across the vacuum. The PAW files are Al_GW, O, H, C and Cl_GW. Each energy is the difference of two self-consistent total energies, with and without the hole (ΔSCF). The hole is spherical and has no spin, and the rest of the core is frozen. The runs have no spin. The electron leaves the slab. Our own classical correction turns the thin slab, with a hole in every cell, into a thick solid with one hole. It treats the hole as a charge in a layered dielectric (after Komsa and Pasquarello, Phys. Rev. Lett. 110, 095505, 2013), whose permittivity is the slab's own answer to a field in r²SCAN. With a hole the bands' fillings are held, with few or no empty bands, so VASP's warnings of too few bands and of their order are expected. The energy is minimised until a step gains under 3 meV, or for at most 16 steps (twice, if those still gain over 30), in PBEsol from the ground state's orbitals, and then in each other functional from the last one's. That aims at the state which grows out of the ground state, though where the hole pulls an empty level down, electrons can drift into it. Charges are Bader's, from critic2, and count the hole's own. They're only a rough guide to a shift, since a hole makes its atom's basin swell, and the border between two atoms of one element moves easily. So a species' gain of Bader electrons overstates what the hole draws from the slab, most of all where its atom is bonded to the surface. A bond here is a distance within about 0.4 Å of the sum of two covalent radii. For H that is 0.3 Å, so a line's fragment may be named without an H that bridges to the surface.", "scale": "The calculation gives only differences, so each functional is made to match one measured line of each element, which no shift depends on: Al 2p3/2 at 72.7 eV from the Fermi level in aluminium (as given by Preobrajenski et al., 2021), with HSE06 made to match r²SCAN on AlCl3 gas instead; Cl 2p3/2 at 207.39 eV in HCl gas (as given by Beach, 1985); O 1s at 539.9 eV in H2O gas (as given by Ozaki et al., 2016); C 1s at 290.84 eV in CH4 gas (as given by Wang and Chong, 2025). ", "known_errors": "Our lab check was on OH, water and small molecules on oxides, half of them on TiO₂. r²SCAN missed 14 measured shifts between two lines of one element in one sample by 0.30 eV on average, or 11% of their mean size (HSE06 by 0.31 eV and PBEsol by 0.29 eV), and by 1.1 at most, and had the right sign in 14 of the 14 of 0.2 eV or more. It missed 4 distances between lines of unlike elements by 0.34 eV on average, or 0.16% (HSE06 by 0.26 eV and PBEsol by 0.53 eV), and by 0.5 at most. That met our own marks. It had no case like this one, with such a species on this sort of substrate, so these values' errors may be larger. The scale of Al is set in a metallic crystal, and carries over to other materials less well. On such scales r²SCAN's binding energies of gases were off from measurements by -0.1 to +0.1 eV for Sn, -1.2 to -0.3 eV for Ti, -1.1 to -0.3 eV for Cr, +0.3 to +0.4 eV for Fe and +0.2 to +0.9 eV for Co (at most 0.3%), and no other element was tested. A distance between such a line and another element's has that error too, and shifts between like compounds should be surer. On the molecules by which we chose the PAW files, r²SCAN's shifts differed on average from those of all-electron PySCF, whose whole core relaxes, by 0.15 eV for Al (6%; 6 molecules; 0.09 eV in the final-state part alone), 0.09 eV for Cl (3%; 7 molecules; 0.03 eV in the final-state part alone), 0.03 eV for O (2%; 8 molecules; 0.05 eV in the final-state part alone) and 0.05 eV for C (1%; 10 molecules; 0.03 eV in the final-state part alone). In tests on a few insulators and semiconductors, a line moved by 0.03 eV on average and 0.16 at most with the holes twice as far apart, at the same coverage (21 holes, in PBEsol); by 0.03 eV on average and 0.10 at most with a thicker slab (9 holes, in PBEsol); by 0.01 eV on average and 0.08 at most with a finer k-mesh (15 holes, in PBEsol); by 0.03 eV on average and 0.13 at most with a cutoff of 600 eV and exact projectors (9 holes, in r²SCAN). Between our thin slabs of one compound, the distance of the substrate's own lines from each other varies by up to about 0.4 eV (0.7 in SrTiO₃). No shift of a surface species from a free molecule was checked against measurements, and such a one also has the error of the face's vacuum level. The lines are for this coverage, and include the field of the species in the other cells. In three PBEsol tests outside metals, a quarter of the coverage moved a line by 0.14 to 0.37 eV, or 14 to 27% of the species' change to the vacuum level. A line also depends on its structure: bonds 0.02 Å shorter moved one molecule's Hf 4f by 0.22 eV.", "substrate": {"about": "Its own lines are of a hole on one atom near the clean slab's middle, which is only 4 Å under its outermost atoms, moved by their initial-state shifts to the mean of that element's atoms there.", "binding_energy_eV": {"Al 2p3/2": {"r²SCAN": 77.52, "HSE06": 77.42, "PBEsol": 77.28}, "O 1s": {"r²SCAN": 534.24, "HSE06": 534.16, "PBEsol": 534.34}}, "standard_deviation_of_those_atoms'_levels_in_r²SCAN_eV": {"Al": 0.13, "O": 0.04}, "electronic_permittivity_in_the_slab's_middle_in_r²SCAN": 3.1, "change_of_the_vacuum_level_from_the_clean_face's_in_r²SCAN_eV": 1.3}, "lines": [{"line": "Al 2p3/2", "atom": "Al1", "which_is": "Al in CH3AlClO3, bonded to C and Cl, and to 3 O of the surface", "atoms_like_it_with_itself": 1, "bond_lengths_ang": {"C": [2.05], "Cl": [2.46], "surface O": [1.73, 1.88, 1.99]}, "height_over_the_clean_face's_outermost_heavy_atom_ang": 1.0, "binding_energy_eV": {"r²SCAN": 78.02, "HSE06": 77.97, "PBEsol": 77.82}, "shifts": [{"from": "the substrate's own line", "eV": {"r²SCAN": 0.49, "HSE06": 0.56, "PBEsol": 0.54}, "initial-state_part_in_r²SCAN_eV": 0.35, "final-state_part_in_r²SCAN_eV": 0.14}, {"from": "free AlMe2Cl's Al bonded to 2 C and Cl", "eV": {"r²SCAN": -2.44, "HSE06": -2.46, "PBEsol": -2.55}, "initial-state_part_in_r²SCAN_eV": -1.36, "final-state_part_in_r²SCAN_eV": -1.08}], "in_r²SCAN": {"bader_charge_without_and_with_the_hole_e": [2.43, 2.66], "species'_gain_of_bader_electrons_with_the_hole": 0.32, "correction_for_the_hole's_images_already_included_eV": 2.37}}, {"line": "Cl 2p3/2", "atom": "Cl2", "which_is": "Cl in CH3AlClO3, bonded to Al", "atoms_like_it_with_itself": 1, "bond_lengths_ang": {"Al": [2.46]}, "hydrogen_bonds": ["accepted from O, 2.06 Å from the H", "accepted from O, 2.20 Å from the H"], "height_over_the_clean_face's_outermost_heavy_atom_ang": 2.6, "binding_energy_eV": {"r²SCAN": 202.28, "HSE06": 202.22, "PBEsol": 202.36}, "shifts": [{"from": "free AlMe2Cl's Cl bonded to Al", "eV": {"r²SCAN": -3.08, "HSE06": -3.11, "PBEsol": -3.0}, "initial-state_part_in_r²SCAN_eV": -1.89, "final-state_part_in_r²SCAN_eV": -1.19}], "in_r²SCAN": {"bader_charge_without_and_with_the_hole_e": [-0.81, -0.01], "species'_gain_of_bader_electrons_with_the_hole": 0.14, "correction_for_the_hole's_images_already_included_eV": 2.52}}, {"line": "O 1s", "atom": "O3", "which_is": "O in CH3AlClO3, bonded to H and O", "atoms_like_it_with_itself": 1, "bond_lengths_ang": {"H": [0.99], "O": [1.44]}, "hydrogen_bonds": ["accepted from O, 1.90 Å from the H", "donated to Cl, 2.20 Å from the H"], "height_over_the_clean_face's_outermost_heavy_atom_ang": 2.6, "doubt": "Its energy was slow to settle, probably as electrons drifted into a level that the hole pulls down. So every functional's value may include some or all of that transfer, and a measured line may be split, or lie higher. ", "binding_energy_eV": {"r²SCAN": 537.18, "HSE06": 537.34, "PBEsol": 537.13}, "shifts": [{"from": "the substrate's own line", "eV": {"r²SCAN": 2.94, "HSE06": 3.18, "PBEsol": 2.79}, "initial-state_part_in_r²SCAN_eV": 2.8, "final-state_part_in_r²SCAN_eV": 0.14}, {"from": "free O3's O bonded to O", "eV": {"r²SCAN": -4.56, "HSE06": -4.41, "PBEsol": -4.65}, "initial-state_part_in_r²SCAN_eV": -2.69, "final-state_part_in_r²SCAN_eV": -1.87}], "in_r²SCAN": {"bader_charge_without_and_with_the_hole_e": [-0.66, -0.5], "species'_gain_of_bader_electrons_with_the_hole": 0.12, "correction_for_the_hole's_images_already_included_eV": 2.55}}, {"line": "C 1s", "atom": "C4", "which_is": "C in CH3AlClO3, bonded to 2 H, O and Al", "atoms_like_it_with_itself": 1, "bond_lengths_ang": {"H": [1.09, 1.1], "O": [1.48], "Al": [2.05]}, "height_over_the_clean_face's_outermost_heavy_atom_ang": 2.6, "binding_energy_eV": {"r²SCAN": 288.89, "HSE06": 288.98, "PBEsol": 288.99}, "shifts": [{"from": "free AlMe2Cl's C bonded to 3 H and Al", "eV": {"r²SCAN": -1.01, "HSE06": -0.97, "PBEsol": -1.0}, "initial-state_part_in_r²SCAN_eV": 0.08, "final-state_part_in_r²SCAN_eV": -1.09}], "in_r²SCAN": {"bader_charge_without_and_with_the_hole_e": [-0.18, -0.8], "species'_gain_of_bader_electrons_with_the_hole": 0.13, "correction_for_the_hole's_images_already_included_eV": 2.55}}, {"line": "O 1s", "atom": "O5", "which_is": "O in CH3AlClO3, bonded to O and C", "atoms_like_it_with_itself": 1, "bond_lengths_ang": {"O": [1.42], "C": [1.48]}, "hydrogen_bonds": ["accepted from O, 1.85 Å from the H"], "height_over_the_clean_face's_outermost_heavy_atom_ang": 2.7, "binding_energy_eV": {"r²SCAN": 537.55, "HSE06": 537.6, "PBEsol": 537.68}, "shifts": [{"from": "the substrate's own line", "eV": {"r²SCAN": 3.31, "HSE06": 3.45, "PBEsol": 3.34}, "initial-state_part_in_r²SCAN_eV": 3.14, "final-state_part_in_r²SCAN_eV": 0.17}, {"from": "free O3's O bonded to O", "eV": {"r²SCAN": -4.2, "HSE06": -4.15, "PBEsol": -4.1}, "initial-state_part_in_r²SCAN_eV": -2.34, "final-state_part_in_r²SCAN_eV": -1.86}], "in_r²SCAN": {"bader_charge_without_and_with_the_hole_e": [-0.55, -0.31], "species'_gain_of_bader_electrons_with_the_hole": 0.12, "correction_for_the_hole's_images_already_included_eV": 2.56}}, {"line": "O 1s", "atom": "O6", "which_is": "O in CH3AlClO3, bonded to 2 O", "atoms_like_it_with_itself": 1, "bond_lengths_ang": {"O": [1.42, 1.44]}, "height_over_the_clean_face's_outermost_heavy_atom_ang": 3.4, "rerun": "So r²SCAN and HSE06 were run again from r²SCAN's own ground state, which stops sooner, with less of that transfer, and those are the values here. Where a transfer is real, the first value may be the better one. PBEsol's correction for the images takes the new dipole too. At first r²SCAN gave 538.83 eV.", "doubt": "Its energy was slow to settle, probably as electrons drifted into a level that the hole pulls down. So every functional's value may include some or all of that transfer, and a measured line may be split, or lie higher. ", "binding_energy_eV": {"r²SCAN": 538.93, "HSE06": 539.08, "PBEsol": 538.95}, "shifts": [{"from": "the substrate's own line", "eV": {"r²SCAN": 4.69, "HSE06": 4.93, "PBEsol": 4.61}, "initial-state_part_in_r²SCAN_eV": 4.31, "final-state_part_in_r²SCAN_eV": 0.38}, {"from": "free O3's O bonded to 2 O", "eV": {"r²SCAN": -8.36, "HSE06": -8.44, "PBEsol": -8.3}, "initial-state_part_in_r²SCAN_eV": -6.19, "final-state_part_in_r²SCAN_eV": -2.17}], "in_r²SCAN": {"bader_charge_without_and_with_the_hole_e": [-0.04, 0.05], "species'_gain_of_bader_electrons_with_the_hole": 0.13, "correction_for_the_hole's_images_already_included_eV": 2.56}}, {"line": "O 1s", "atom": "O7", "which_is": "surface O bonded to H and Al, and to Al of the species", "atoms_like_it_with_itself": 1, "bond_lengths_ang": {"H": [0.97], "Al": [1.91], "species Al": [1.88]}, "height_over_the_clean_face's_outermost_heavy_atom_ang": 0.2, "binding_energy_eV": {"r²SCAN": 536.71, "HSE06": 536.63, "PBEsol": 536.65}, "shifts": [{"from": "the substrate's own line", "eV": {"r²SCAN": 2.47, "HSE06": 2.48, "PBEsol": 2.31}, "initial-state_part_in_r²SCAN_eV": 1.86, "final-state_part_in_r²SCAN_eV": 0.61}], "in_r²SCAN": {"bader_charge_without_and_with_the_hole_e": [-1.54, -0.95], "correction_for_the_hole's_images_already_included_eV": 2.26}}, {"line": "O 1s", "atom": "O8", "which_is": "surface O bonded to H and 2 Al, and to Al of the species", "atoms_like_it_with_itself": 1, "bond_lengths_ang": {"H": [0.97], "Al": [1.9, 2.03], "species Al": [1.99]}, "height_over_the_clean_face's_outermost_heavy_atom_ang": 0.0, "binding_energy_eV": {"r²SCAN": 536.67, "HSE06": 536.59, "PBEsol": 536.62}, "shifts": [{"from": "the substrate's own line", "eV": {"r²SCAN": 2.43, "HSE06": 2.43, "PBEsol": 2.28}, "initial-state_part_in_r²SCAN_eV": 1.76, "final-state_part_in_r²SCAN_eV": 0.67}], "in_r²SCAN": {"bader_charge_without_and_with_the_hole_e": [-1.51, -0.95], "correction_for_the_hole's_images_already_included_eV": 2.24}}, {"line": "O 1s", "atom": "O9", "which_is": "surface O bonded to 2 Al, and to Al of the species", "atoms_like_it_with_itself": 1, "bond_lengths_ang": {"Al": [1.79, 1.88], "species Al": [1.73]}, "height_over_the_clean_face's_outermost_heavy_atom_ang": 0.0, "binding_energy_eV": {"r²SCAN": 534.0, "HSE06": 533.92, "PBEsol": 534.1}, "shifts": [{"from": "the substrate's own line", "eV": {"r²SCAN": -0.24, "HSE06": -0.24, "PBEsol": -0.24}, "initial-state_part_in_r²SCAN_eV": -0.61, "final-state_part_in_r²SCAN_eV": 0.37}], "in_r²SCAN": {"bader_charge_without_and_with_the_hole_e": [-1.65, -0.93], "correction_for_the_hole's_images_already_included_eV": 2.24}}], "agreement_of_the_functionals": {"shifts_whose_sign_they_agree_on": 13, "shifts_whose_sign_they_disagree_on": 0, "their_mean_span": "0.15 eV, or 5% of the shifts' mean size"}, "clean_face's_top_atoms'_binding_energies_in_r²SCAN_eV": ["O bonded to H and 2 Al, 0.0 Å deep: 535.89", "Al bonded to 6 O, 0.9 Å deep: 77.47", "Al bonded to 6 O, 1.2 Å deep: 77.80", "O bonded to 4 Al, 2.2 Å deep: 534.48"], "structure": {"about": "In Å, with z along the outward normal. The atoms with lines are numbered, and the rest of the species and the slab's nearest atoms follow.", "cell_ang": [[12.576, 0.0, 0.0], [-6.288, 10.891, 0.0], [0.0, 0.0, 21.0]], "atoms": ["Al1 0.00 0.00 0.00", "Cl2 0.52 -1.80 1.60", "O3 -2.61 -1.27 1.61", "C4 -0.69 1.04 1.63", "O5 -2.16 1.02 1.70", "O6 -2.59 -0.10 2.46", "O7 1.70 -0.32 -0.75", "O8 -0.09 1.74 -0.98", "O9 -1.09 -0.89 -1.01", "H -1.67 -1.57 1.66", "H -0.50 2.13 1.63", "H -0.33 0.69 2.60", "H 2.21 -0.88 -0.14", "H -0.07 2.35 -0.23", "Al -0.74 -2.41 -1.88", "H -2.69 1.00 -0.08", "Al -2.50 -0.39 -2.16", "Al -1.66 2.22 -1.92", "H -3.44 -1.23 -0.10", "Al 2.86 0.69 -1.87", "Al 1.11 2.76 -2.26", "H 0.96 -2.75 -0.17", "Al 1.97 -2.01 -2.32", "O -2.10 -1.97 -3.14", "O 2.46 2.23 -1.00", "O -0.49 3.17 -3.13", "O -2.78 1.12 -1.04", "O 0.84 4.19 -0.99", "O -3.69 -1.35 -1.03", "O 3.32 -2.42 -1.03", "O -1.34 0.79 -3.14", "O 0.41 -1.49 -3.17", "O 1.47 1.12 -3.10", "H 1.30 3.93 -0.19", "O 0.83 -2.89 -1.13", "O 4.38 0.20 -1.03"]}, "run_times": ["the ground state of a slab in VASP, in PBEsol and then r²SCAN and then HSE06, with its answer to a field (162 atoms): 2,336 s on 16 vCPUs (Intel Xeon).", "a core hole of a slab in VASP, in PBEsol and then r²SCAN and then HSE06, 9 runs (162 atoms): 943 to 2,742 s each on 16 vCPUs (AMD EPYC, Intel Xeon).", "a core hole of a slab in VASP, in r²SCAN and then HSE06 (162 atoms): 1,153 s on 16 vCPUs (AMD EPYC)."]}